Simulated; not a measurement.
{"formula": "Tl2HfI4Cl2", "space_group": "C2/m", "property": "electric field gradients and quadrupole couplings", "method": {"name": "r²SCAN+rVV10", "program": "dft", "known_error": "In our tests on 74 crystals, 83 quadrupole couplings of various elements lay typically 10% from the measured ones, and within 25% four times in five, though small ones can be far off."}, "notes": ["The gradients are for atoms at rest. Vzz is the tensor's principal value of largest size. A coupling is the size of eQVzz/h, for the isotope's tabulated quadrupole moment Q (Stone, IAEA, INDC(NDS)-0833, 2021).", "Spin–orbit coupling is left out, which can move the gradients at and beside Tl, Hf and I. In our tests it moved some heavy elements' by next to nothing, and Bi's in Bi₂Se₃ by over half.", "We haven't compared a gradient at Tl with measurement, so the known error doesn't cover it.", "The remaining notes are on the crystal's structure and ground state.", "The gap of a halide in r²SCAN+rVV10 is typically 25 to 35% too narrow, by our tests."], "caution": "The crystal's structure or ground state is in some doubt; see the notes after the results.", "values": {"sites": {"Tl": {"Vzz_1e21_V_per_m2": 2.56, "asymmetry": 0.5}, "Hf": {"Vzz_1e21_V_per_m2": -26.6, "asymmetry": 0.02, "isotope": "177Hf", "quadrupole_coupling_size_MHz": 2166, "highest_NQR_line_MHz": 464}, "I": {"Vzz_1e21_V_per_m2": 14.8, "asymmetry": 0.77, "isotope": "127I", "quadrupole_coupling_size_MHz": 246, "highest_NQR_line_MHz": 67.4}, "Cl": {"Vzz_1e21_V_per_m2": 3.77, "asymmetry": 0.29, "Vzz_axis": "towards a neighbouring Hf", "isotope": "35Cl", "quadrupole_coupling_size_MHz": 7.45, "highest_NQR_line_MHz": 3.77}}}, "structure": {"cell": {"a": 12.557, "b": 8.083, "c": 8.082, "beta": 130.5}, "sites": [["Tl", "4i", 0.2513, 0, 0.7943], ["Hf", "2a", 0, 0, 0], ["I", "8j", 0.0293, 0.249, 0.2774], ["Cl", "4i", 0.249, 0, 0.2056]], "relaxed_in": "r²SCAN+rVV10", "starting_structure": "a calculated one from the Alexandria database"}, "ground_state": {"method": "r²SCAN+rVV10", "program": "dft", "energy_above_hull_meV_per_atom": 7, "magnetic_order": "none"}, "notes_on_the_results": {"notes": ["By Löwdin's projections, Cl's p orbital along the axis of Vzz holds 1.76 electrons, and the two across it 1.83 each on average. These counts move charge from anions to cations, so they compare only between sites with like neighbours, and to about 0.03 electron. In our tests an imbalance of under 0.2 electron followed the gradient poorly.", "The remaining notes are on the crystal's structure and ground state.", "The crystal's relaxation moved far from the starting structure."]}, "run_times": {"this_property": ["r²SCAN+rVV10 single point with electric field gradients (9 atoms, 5×5×5 k-mesh): 22 s on 4 vCPUs (Intel Xeon).", "r²SCAN+rVV10 single point (9 atoms, 5×5×5 k-mesh): 70 s on 4 vCPUs (Intel Xeon).", "Together these used 6.1 vCPU-minutes."]}}